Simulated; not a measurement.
{"formula": "YPd2As2", "space_group": "P4/nmm", "property": "relaxed structure and formation energy", "method": {"name": "r²SCAN", "program": "dft", "known_error": "On compounds other than oxides and halides in our tests, it missed measured formation enthalpies by 0.06 eV per atom and volumes by 1.6% on average. Its competing phases and elements may have used any of our builds. Put on one zero, their energies agreed within 0.13 meV per atom in nine of ten, but about one magnetic run in fifty ended in another state."}, "notes": ["A learned potential took the relaxation's first steps, and DFT finished it. No distortion of lower symmetry was looked for, except any that an order of spins or orbitals brings, so the crystal may be unstable against one.", "The hull is built from a list of measured and predicted phases of these elements, in the same method. Most of those were relaxed by a learned potential and then loosely by DFT, which in a few left the potential's cell as it was.", "In our tests the cohesive energies of 22 transition metals missed by 0.4 eV per atom on average, and a compound carries its elements' errors in proportion.", "The states at the Fermi level are averaged over about 0.1 eV.", "A label such as Pd1 counts that element's sites, in the structure's order.", "The formation energy is relative to hcp Y (ferromagnetic in r²SCAN, unlike the real metal; the moments lower that metal by about 40 meV per Y atom), fcc Pd (ferromagnetic in r²SCAN, unlike the real metal; the moments lower that metal by about 10 meV per Pd atom) and black As (not its usual form)."], "values": {"formation_energy_eV_per_atom": -0.844, "energy_above_hull_meV_per_atom": 107, "cohesive_energy_eV_per_atom": 4.46, "band_gap_eV": 0.0, "states_at_fermi_level_per_eV_per_atom": 0.6, "unenhanced_sommerfeld_coefficient_mJ_per_K2_per_mol_of_atoms": 1.41, "density_g_per_cm3": 8.04, "volume_Å3_per_atom": 18.66, "magnetic_order": "none", "dimensions_of_bonding": 3, "is_polar": false, "nearest_neighbours_Å": {"Pd–As": 2.41, "Y–As": 3.11}, "neighbours": {"Y": "8 As (4 at 3.11 and 4 at 3.56 Å) and 8 Pd (4 at 3.25 and 4 at 3.26 Å) [1 more As at 4.00 Å]", "Pd1": "4 As at 2.55 Å, 4 Pd at 2.94 Å and 4 Y at 3.26 Å [PdAs₄ tetrahedron]", "Pd2": "5 As (1 at 2.41 and 4 at 2.57 Å) and 4 Y at 3.25 Å", "As1": "4 Pd at 2.57 Å, 4 As at 2.94 Å and 4 Y at 3.56 Å", "As2": "5 Pd (1 at 2.41 and 4 at 2.55 Å) and 4 Y at 3.11 Å"}, "lowest_mixture_of_other_formulas": [{"formula": "Pd7As3", "space_group": "R-3", "share_of_atoms": 0.545, "formation_energy_eV_per_atom": -0.376, "structure_is_by_analogy": true}, {"formula": "YAs", "space_group": "Fm-3m", "share_of_atoms": 0.4, "formation_energy_eV_per_atom": -1.816, "structure_is_from": "the Materials Project"}, {"formula": "PdAs2", "space_group": "Pa-3", "share_of_atoms": 0.054, "formation_energy_eV_per_atom": -0.345, "structure_is_from": "the Materials Project"}], "energy_above_that_mixture_meV_per_atom": 107}, "structure": {"origin_choice": 2, "cell": {"a": 4.157, "c": 10.798}, "sites": [["Y", "2c", 0.25, 0.25, 0.2327], ["Pd", "2a", 0.75, 0.25, 0], ["Pd", "2c", 0.25, 0.25, 0.6395], ["As", "2b", 0.75, 0.25, 0.5], ["As", "2c", 0.25, 0.25, 0.8627]], "relaxed_in": "r²SCAN", "before_relaxation": {"source": "a calculated one from the Alexandria database", "space_group": "P4/nmm", "origin_choice": 2, "cell": {"a": 4.154, "c": 11.039}, "sites": [["Y", "2c", 0.25, 0.25, 0.2282], ["Pd", "2a", 0.75, 0.25, 0], ["Pd", "2c", 0.25, 0.25, 0.6416], ["As", "2b", 0.75, 0.25, 0.5], ["As", "2c", 0.25, 0.25, 0.8623]]}}, "notes_on_the_results": {"notes": ["Through its 8 As, Y shares faces with 4 Y and 5 Pd, edges with 4 Y and 4 Pd, and corners with 4 Y and 12 Pd. Through its 4 As, Pd1 shares edges with 4 Y and 4 Pd, and corners with 8 Y and 8 Pd (Pd–As–Pd 109 to 126°). Through its 5 As, Pd2 shares faces with 5 Y, edges with 4 Pd, and corners with 4 Y and 8 Pd (Pd–As–Pd 108 to 126°).", "Another structure of this formula, one built by analogy in space group I4/mmm, lies 2 meV per atom below the crystal, which counts as a tie, and has nearly the same volume.", "No lower state came from starting with parallel or opposed spins."]}, "run_times": {"relaxation_and_ground_state": ["The learned potential PET-MAD, first guess at the structure, which DFT may not use (10 atoms): 15 s on 4 vCPUs (AMD EPYC).", "r²SCAN single point, 9 runs (10 atoms): from 9 s (196 k-points, light settings) to 32 s (196 k-points, spin-polarised, light settings) on 4 vCPUs (Intel Xeon), summing to 2.4 min.", "r²SCAN single point, 3 runs (20 atoms, spin-polarised, light settings): from 15 s (98 k-points) to 43 s (108 k-points) on 16 vCPUs (Intel Xeon), summing to 81 s.", "r²SCAN relaxation (10 atoms, 196 k-points, 8 steps): 20 s on 4 vCPUs (Intel Xeon).", "r²SCAN single point with band energies (10 atoms, 256 k-points, bands at 126 k-points): 17 s on 16 vCPUs (Intel Xeon).", "Together these used 38 vCPU-minutes."]}}